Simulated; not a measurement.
{"formula": "C17H14F3N3O2S", "space_group": "P-1", "property": "orbital make-up of the electronic states", "method": {"name": "r²SCAN+rVV10, with Löwdin's projections of the states", "program": "our DFT code", "known_error": "In our tests on 61 crystals, our DFT code and VASP agreed within 0.05 eV on a centre and 1 point on a share nine times in ten, but another choice of orbitals often changes a share by 10 to 60% of itself, and typically moves a centre by 0.1 eV, or by 0.3 for an early metal's d and 0.7 for a metal's p."}, "notes": ["Our DFT code projects the states on free atoms' orbitals, made orthogonal by Löwdin's method, and our own script averages over energy, so counts and shares are approximate.", "A shell's centre is the mean energy of the middle 80% of its filled states, over all its element's atoms, and its marks are the means around their 10% and 90% points. Its count includes its share of the bonds, so a formally empty shell has one too.", "Energies are from the valence-band top, and states are counted down to −12 eV. A shell may have gaps between its marks, so its centre is a mean and needn't be a level. Weight in a distant band can pull a mark far out, and the centre too.", "The shares of the highest filled and the lowest empty state are means over any states that are degenerate with them. Those within 0.3 eV can differ, since a flatter band nearby can outweigh that state.", "The rest of the states lies in shells that aren't named, such as most elements' outer s, or in no orbital, as between the atoms.", "The remaining notes are on the crystal's structure and ground state.", "In a crystal of molecules, the gap in r²SCAN+rVV10 was typically 35 to 45% narrower than by G₀W₀ in our tests."], "caution": "Some of these results are doubtful; see the notes after them.", "values": {"filled_shells": {"C 2p": {"electrons_per_atom": 2.7, "centre_eV": -4.86, "lower_mark_eV": -9.7, "upper_mark_eV": -1.1}, "H 1s": {"electrons_per_atom": 0.7, "centre_eV": -5.86, "lower_mark_eV": -9.9, "upper_mark_eV": -3.0}, "O 2p": {"electrons_per_atom": 4.8, "centre_eV": -3.56, "lower_mark_eV": -7.2, "upper_mark_eV": -2.1}, "N 2p": {"electrons_per_atom": 3.6, "centre_eV": -5.07, "lower_mark_eV": -9.9, "upper_mark_eV": -1.3}, "S 3p": {"electrons_per_atom": 1.6, "centre_eV": -7.53, "lower_mark_eV": -10.2, "upper_mark_eV": -4.5}, "F 2p": {"electrons_per_atom": 5.2, "centre_eV": -6.29, "lower_mark_eV": -9.9, "upper_mark_eV": -4.5}}, "shares_within_0.3_eV_of_the_valence_band_top_percent": {"C 2p": 79, "N 2p": 16, "H 1s": 3, "the rest": 1}, "shares_within_0.3_eV_of_the_conduction_band_bottom_percent": {"C 2p": 76, "N 2p": 14, "H 1s": 1, "S 3p": 1, "O 2p": 1, "the rest": 6}, "shares_of_the_highest_filled_state_percent": {"C 2p": 83, "N 2p": 13, "H 1s": 3, "the rest": 1}, "shares_of_the_lowest_empty_state_percent": {"C 2p": 81, "N 2p": 8, "S 3p": 2, "O 2p": 2, "H 1s": 1, "the rest": 6}}, "structure": {"cell": {"a": 4.993, "b": 9.837, "c": 16.388, "alpha": 95.94, "beta": 97.08, "gamma": 99.79}, "sites": [["C", "2i", 0.0192, 0.3822, 0.1948], ["C", "2i", 0.0592, 0.3726, 0.1117], ["C", "2i", 0.0517, 0.9222, 0.1853], ["C", "2i", 0.1195, 0.7297, 0.9441], ["C", "2i", 0.1539, 0.8523, 0.5358], ["C", "2i", 0.1881, 0.1932, 0.8396], ["C", "2i", 0.1888, 0.7068, 0.7782], ["C", "2i", 0.2021, -0.0005, 0.1343], ["C", "2i", 0.2481, 0.7366, 0.5025], ["C", "2i", 0.2857, 0.4689, 0.0838], ["C", "2i", 0.2795, 0.9221, 0.6128], ["C", "2i", 0.3255, 0.82, 0.9175], ["C", "2i", 0.3651, 0.8112, 0.8341], ["C", "2i", 0.4119, 0.089, 0.1878], ["C", "2i", 0.4092, 0.2421, 0.3789], ["C", "2i", 0.4675, 0.6897, 0.5441], ["C", "2i", 0.4943, 0.8725, 0.6548], ["H", "2i", -0.0214, 0.8845, 0.5028], ["H", "2i", 0.0978, 0.7379, 1.0094], ["H", "2i", 0.1496, 0.4631, 0.2393], ["H", "2i", 0.1621, 0.9937, 0.0679], ["H", "2i", 0.2587, 0.4651, 0.0165], ["H", "2i", 0.2137, 0.6914, 0.7135], ["H", "2i", 0.2057, 1.0106, 0.6411], ["H", "2i", 0.2283, 0.7979, 0.3204], ["H", "2i", 0.2416, 0.2787, 0.3448], ["H", "2i", 0.2958, 0.5759, 0.1114], ["H", "2i", 0.4847, 0.441, 0.1034], ["H", "2i", 0.4584, 0.6897, 0.3424], ["H", "2i", 0.459, 0.8986, 0.9625], ["H", "2i", 0.4569, 0.3988, 0.4825], ["O", "2i", 0.1085, 0.5016, 0.4068], ["O", "2i", 0.1794, 0.3164, 0.6107], ["N", "2i", 0.1529, 0.9576, 0.2651], ["N", "2i", 0.2585, 0.702, 0.3345], ["N", "2i", 0.3724, 0.059, 0.2657], ["S", "2i", 0.0869, 0.6451, 0.405], ["F", "2i", 0.1133, 0.3189, 0.848], ["F", "2i", 0.3263, 0.1799, 0.9135], ["F", "2i", 0.3663, 0.1982, 0.7843]], "relaxed_in": "r²SCAN+rVV10", "starting_structure": "a measured one from the Crystallography Open Database"}, "ground_state": {"method": "r²SCAN+rVV10", "program": "our DFT code", "energy_above_hull_meV_per_atom": 299, "magnetic_order": "none"}, "notes_on_the_results": {"notes": ["What a shell has below the lowest energy that is counted, as in the 2s bands of N, O and F, is left out, so its count can be short. That limit may run through a band here, so the marks and centres of S 3p may depend on it.", "The remaining notes are on the crystal's structure and ground state.", "Its volume ends 6% smaller than in the measured structure from which it began. The calculation leaves out thermal and zero-point expansion."]}, "run_times": {"this_property": ["Our DFT code, r²SCAN+rVV10 single point with density of states (80 atoms, 45 k-points, 288-point k-mesh for the density of states): 3.0 min on 16 vCPUs (AMD EPYC)."]}}